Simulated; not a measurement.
{"property": "adsorption energy", "adsorbate": "BCl3", "adsorbate_name": "boron trichloride", "adsorbate_formula": "BCl3", "surface": "bare tetragonal SrTiO₃(001), TiO₂-ended", "definition": "The energy of the slab with one adsorbate, less those of the relaxed clean slab and the free adsorbate, so that a negative one means binding. It has no zero-point, thermal or spin–orbit term.", "method": "Plane-wave PAW DFT, with a dipole correction and Gaussian smearing of 0.01 eV, extrapolated to none. r²SCAN+rVV10 relaxed the slabs at a cutoff of 570 eV with a shifted 2×2 mesh. rev-vdW-DF2, RPBE-D3, HSE06-D3 and ωB97M-V are self-consistent single points on those structures, at 510 eV (570 for ωB97M-V). D3 is the dftd3 library's, with zero damping for RPBE and Becke–Johnson damping for HSE06. The free adsorbate is in a box, at Γ. The DFT code's cutoffs are the middle of a smooth edge, and its single points have its search for lower electronic states. The slab's runs have no spin, and that with the adsorbate was tested for a magnetic state.", "slab": "The slab was cut from the bulk crystal, with 5 planes, of which the lowest 2 are held. Its back is bare and relaxed. Its cell has 24 Ti, 64 O and 16 Sr, and one adsorbate on one side, which is 0.83 per nm².", "search": "The learned potential PET-MAD with D3 and another learned potential proposed poses from 208 starts and 48 further moves. DFT took a few steps in 6 trials, and went on to relax 2. The search was for the whole molecule, and didn't look for its reactions, whose products may lie much lower. Starts were put in contact, so a barrier may lie between the gas and a structure here.", "known_errors": "Against 25 measured energies of small molecules on bare MgO, TiO₂ and ZnO, r²SCAN+rVV10 passed our check. It missed them by 0.12 eV on average (20% of their mean), always binding too strongly, and changes between like cases by 0.08 eV (23%). The other methods' errors in the energies were 9% in rev-vdW-DF2, 17% in RPBE-D3, 24% in HSE06-D3 and 19% in ωB97M-V. None of those adsorbates had B or Cl, so this case counts as unchecked. In 76 adsorptions of molecules on silicon and, less often, its oxide and nitride, mostly weak ones, the mean differences from our values corrected to CCSD(T) were 8% (0.05 eV) for r²SCAN+rVV10, 10% for rev-vdW-DF2, 12% for ωB97M-V, 15% for RPBE-D3 and 17% for HSE06-D3. In 70 random cases, two searches that were at least as thorough as this one differed by over 0.05 eV in five (by up to 1.2 eV, or about 50%), and in a sixth only one of them found a minimum with the molecule whole. So a lower structure is missed in a few per cent or more. In 25 cases, 1.3 to 2 times the area moved the energy by 0.02 eV on average (1%), and 0.19 at most. In 27 cases on nine crystalline faces, a slab half as thick again moved it by 0.01 eV on average (1%) and 0.08 at most, but on rutile TiO₂(110) the thickness moved it by up to 0.3 eV (12%).", "notes": ["This slab is the plain cut of the crystal's low-temperature form, and leaves out any reconstruction of the real face."], "adsorption_energy_eV": {"r²SCAN+rVV10": -2.58, "rev-vdW-DF2": -2.25, "RPBE-D3": -2.05, "HSE06-D3": -2.87, "ωB97M-V": -2.74}, "agreement": "The 5 functionals agree on the sign. They span 0.82 eV, or 32% of r²SCAN+rVV10's value.", "log10_of_the_desorption_rate_per_s": {"about": "Only an estimate, which takes the binding energy for the barrier. Its prefactor of 1e16 per second is assumed, and could be off by two or three powers of ten. Each 0.1 eV of error in the energy is about another, and r²SCAN+rVV10 mostly binds too strongly, so the true rate is probably higher, and may lie outside the range. A reaction may come first.", "150 °C": {"r²SCAN+rVV10": -15, "range_over_the_functionals": [-18, -8]}, "300 °C": {"r²SCAN+rVV10": -7, "range_over_the_functionals": [-9, -2]}}, "in_r²SCAN+rVV10": {"geometry": {"about": "A bond here is a distance within 0.4 Å of the sum of two covalent radii, or 0.3 Å with H.", "binding": "Its B is bonded to 1 O of the surface; 2 of its Cl are each bonded to 1 Ti of the surface.", "bonds_to_the_surface": {"adsorbate B (which had bonds to 3 Cl) to surface O (which had bonds to 2 Sr and 2 Ti)": {"ang": [1.39], "bond_index_ICOBI": [1.05]}, "adsorbate Cl (which had bonds to 1 B) to surface Ti (which had bonds to 5 O)": {"ang": [2.54, 2.54], "bond_index_ICOBI": [0.34, 0.34]}}, "height_of_its_lowest_B_over_the_outermost_O_and_Ti_ang": 1.78, "its_most_changed_bonds_free_and_adsorbed_ang": {"B–Cl": [[1.739, 1.952], [1.739, 1.951], [1.739, 1.858]]}, "angles_free_and_adsorbed_deg": {"at its bonded B": [[120.0, 120.0, 120.0], [104.4, 104.6, 111.0]]}, "largest_move_in_the_slab_but_for_H_ang": {"O": 0.5}, "shortest_distance_to_its_periodic_images_ang": 8.1}, "parts_of_the_energy_eV": {"straining_the_slab": 1.31, "straining_the_adsorbate": 2.45, "joining_the_two_in_those_shapes": -6.34}, "rVV10's_term_within_the_whole_eV": -0.41, "bader_charges_e": {"net_on_the_adsorbate's_atoms": 0.08, "at_its_closest_bonds_before_and_after": {"adsorbate B (which had bonds to 3 Cl)": [2.12, 2.15], "surface O (which had bonds to 2 Sr and 2 Ti)": [-1.25, -1.54], "adsorbate Cl (which had bonds to 1 B)": [-0.71, -0.67], "surface Ti (which had bonds to 5 O)": [2.29, 2.28]}}, "dipole_of_the_free_adsorbate_debye": 0.0, "shift_of_the_vacuum_level_on_adsorption_eV": 0.76, "vibrations": {"about": "Harmonic and unscaled. The slab is fixed but for atoms bonded to the adsorbate (unless 6.5 or more times as heavy as their partner), so some modes are partly the slab's. The zero-point change is with all of it fixed. The adsorbed list has only modes with over 12% of their kinetic energy on the adsorbate. Modes against the surface are rough, and those under 100 cm⁻¹ aren't listed.", "free_per_cm": [956, 953, 471, 455, 254, 254], "adsorbed_per_cm": [1095, 646, 636, 504, 449, 399, 363, 319, 289, 247, 195, 195, 170, 140], "change_of_zero_point_energy_on_adsorption_eV": 0.03}, "other_relaxed_structures": [{"binding": "Its B is bonded to 1 O of the surface; 2 of its Cl are each bonded to 1 Ti of the surface.", "closest_bonds": ["adsorbate B (which had bonds to 3 Cl) to surface O (which had bonds to 2 Sr and 2 Ti), 1.39 Å", "adsorbate Cl (which had bonds to 1 B) to surface Ti (which had bonds to 5 O), 2.55 Å"], "energy_from_the_same_zero_eV": -2.49}], "structure": {"about": "In Å, from the slab's nearest atom, with z along the outward normal.", "cell_ang": [[11.005, 0.0, 0.0], [0.0, 11.005, 0.0], [0.0, 0.0, 29.0]], "adsorbate": ["B 0.22 0.23 1.35", "Cl 1.46 1.46 1.99", "Cl 0.79 -1.48 2.11", "Cl -1.48 0.80 2.11"], "nearest_atoms_of_the_slab": ["O 0.00 0.00 0.00", "Ti -1.80 1.18 -0.38", "Ti 1.17 -1.79 -0.38", "O 2.54 2.52 -0.60", "O -0.25 2.61 -0.51", "O 2.61 -0.25 -0.50", "O -2.91 -0.25 -0.49", "O -0.24 -2.92 -0.50", "Ti 3.79 1.13 -0.50", "O 2.51 -3.00 -0.46", "O -3.01 2.51 -0.46", "Ti 1.02 3.89 -0.49", "Sr 1.09 1.11 -2.21"]}}, "orbital_levels_from_the_vacuum_eV": {"about": "A thin slab's edges differ from a thick crystal's, and may be those of either face. An empty level within 1.2 eV of the vacuum is left out.", "r²SCAN+rVV10": {"clean_slab_over_the_whole_zone": {"highest_filled": -5.5, "lowest_empty": -3.78}, "free_adsorbate": {"highest_filled": -8.0, "lowest_empty": -2.4}, "clean_slab_on_the_mesh": {"highest_filled": -5.65, "lowest_empty": -3.76}, "with_the_adsorbate_on_the_mesh": {"highest_filled": -6.42, "lowest_empty": -4.55, "shares_of_those_on_the_adsorbate": [0.0, 0.0]}}, "HSE06": {"clean_slab_over_the_whole_zone": {"highest_filled": -6.16, "lowest_empty": -3.3}, "free_adsorbate": {"highest_filled": -8.71, "lowest_empty": -2.19}, "clean_slab_on_the_mesh": {"highest_filled": -6.31, "lowest_empty": -3.28}, "with_the_adsorbate_on_the_mesh": {"highest_filled": -7.1, "lowest_empty": -4.08, "shares_of_those_on_the_adsorbate": [0.0, 0.0]}}}, "runs_below": "They are those on the slab with its adsorbate, and any that ran out of memory. The references' had like inputs, and are left out with their warnings. The first steps were stopped after six on purpose, which the DFT code can call a failure.", "run_times": ["relaxations with a learned potential, and not DFT (108 atoms): 17 s on one shared H100.", "search for poses with the learned potential PET-MAD-S 1.6.0 and D3 (108 atoms): 1,285 s on 16 vCPUs (Intel Xeon).", "r²SCAN+rVV10 first steps from several poses in the DFT code, 2 runs (108 atoms): 485 to 1,506 s each on 8 vCPUs (Intel Xeon).", "r²SCAN+rVV10 relaxation, 2 runs (108 atoms): 130 to 349 s each on 8 vCPUs (AMD EPYC, Intel Xeon).", "r²SCAN+rVV10 forces at displaced structures, for vibrations, in the DFT code (108 atoms): 5,246 s on 8 vCPUs (Intel Xeon).", "r²SCAN+rVV10 single point, 2 runs (108 atoms): 336 to 345 s each on 16 vCPUs (AMD EPYC).", "rev-vdW-DF2 and RPBE single points (108 atoms): 204 s on 8 vCPUs (Intel Xeon).", "run in the DFT code that needed more memory, 4 runs: 543 to 1,365 s each on 8 vCPUs (AMD EPYC, Intel Xeon).", "HSE06 single point (108 atoms): 624 s on 16 vCPUs (AMD EPYC).", "ωB97M-V single point (108 atoms): 5,715 s on 16 vCPUs (Intel Xeon)."]}